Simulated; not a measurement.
{"formula": "Cs3Tl(SeO3)2", "space_group": "P-3m1", "property": "relaxed structure and formation energy", "method": {"name": "r²SCAN", "program": "our DFT code", "known_error": "On oxides and halides in our tests, it missed measured formation enthalpies by 0.07 eV per atom and volumes by 1% on average. Its competing phases and elements may have used any of our builds. Put on one zero, their energies agreed within 0.13 meV per atom in nine of ten, but about one magnetic run in fifty ended in another state."}, "notes": ["A learned potential took the relaxation's first steps, and DFT finished it. No distortion of lower symmetry was looked for, except any that an order of spins or orbitals brings, so the crystal may be unstable against one.", "The values with spin–orbit coupling rest on a further run, with no atom moved. All the others leave it out. In our tests on six compounds, our DFT code and VASP differed by 0.01 eV per atom on average in the coupling's effect on the formation energy.", "The hull is built from a list of measured and predicted phases of these elements, in the same method. Most of those were relaxed by a learned potential and then loosely by DFT, which in a few left the potential's cell as it was.", "Without spin–orbit coupling, which lowers free atoms of Tl, Pb, Bi and Po, the cohesive energy is too high.", "A label such as Cs1 counts that element's sites, in the structure's order.", "The formation energy is relative to bcc Cs, hcp Tl, trigonal Se and O₂ molecules.", "Our list of phases has no other structure of this formula, so none was compared.", "The gap in r²SCAN is typically 20 to 30% too narrow, by our tests.", "With spin–orbit coupling a gap in r²SCAN is usually too narrow, so it needn't be nearer the real one than the gap without."], "values": {"formation_energy_eV_per_atom": -1.42, "energy_above_hull_meV_per_atom": 3, "cohesive_energy_eV_per_atom": 3.61, "band_gap_eV": 3.31, "gap_is_direct": true, "least_direct_gap_eV": 3.31, "density_g_per_cm3": 4.96, "volume_Å3_per_atom": 23.91, "magnetic_order": "none", "formation_energy_with_spin_orbit_eV_per_atom": -1.403, "band_gap_with_spin_orbit_eV": 2.85, "least_direct_gap_with_spin_orbit_eV": 2.85, "dimensions_of_bonding": 3, "is_polar": false, "nearest_neighbours_Å": {"Se–O": 1.7, "Tl–O": 2.8, "Cs–O": 3.12}, "neighbours": {"Cs1": "6 O at 3.12 Å [CsO₆ octahedron, angles 75 to 105°]", "Cs2": "9 O (6 at 3.30 and 3 at 3.32 Å), 5 Se (1 at 3.65, 3 at 3.94 and 1 at 4.24 Å) and 3 Tl at 3.93 Å", "Tl": "6 O at 2.80 Å [TlO₆ octahedron, angles 86 to 94°]", "Se": "3 O at 1.70 Å and 8 Cs at 3.65 to 4.24 Å", "O": "1 Se at 1.70 Å, 1 Tl at 2.80 Å and 4 Cs (1 at 3.12, 2 at 3.30 and 1 at 3.32 Å)"}, "lowest_mixture_of_other_formulas": [{"formula": "Cs2SeO4", "space_group": "Pnma", "share_of_atoms": 0.875, "formation_energy_eV_per_atom": -1.561, "structure_is_from": "the Materials Project"}, {"formula": "Tl2Se", "space_group": "P3", "share_of_atoms": 0.125, "formation_energy_eV_per_atom": -0.45, "structure_is_by_analogy": true}], "energy_above_that_mixture_meV_per_atom": 3}, "structure": {"cell": {"a": 6.481, "c": 7.887}, "sites": [["Cs", "1a", 0, 0, 0], ["Cs", "2d", "1/3", "2/3", 0.3473], ["Tl", "1b", 0, 0, 0.5], ["Se", "2d", "1/3", "2/3", 0.8097], ["O", "6i", 0.1958, 0.8042, 0.7195]], "relaxed_in": "r²SCAN", "before_relaxation": {"source": "a guess, made by putting other elements into another crystal's structure, and relaxing or resizing it with learned potentials", "space_group": "P-3m1", "cell": {"a": 6.468, "c": 7.91}, "sites": [["Cs", "1a", 0, 0, 0], ["Cs", "2d", "1/3", "2/3", 0.344], ["Tl", "1b", 0, 0, 0.5], ["Se", "2d", "1/3", "2/3", 0.8065], ["O", "6i", 0.1955, 0.8045, 0.7158]]}}, "notes_on_the_results": {"notes": ["Through its 6 O, Tl shares corners with 6 Se. Through its 3 O, Se shares corners with 3 Tl. That count leaves out Cs.", "The relaxed crystal is itself among the listed phases, one built by analogy with a form of Cs₃KSe₂O₆.", "No moments survive from a start with parallel spins.", "The band gap is direct, at A."]}, "run_times": {"relaxation_and_ground_state": ["The learned potential PET-MAD, first guess at the structure, which DFT may not use (12 atoms): 13 s on 4 vCPUs (Intel Xeon).", "Our DFT code, r²SCAN single point, 3 runs (12 atoms): from 9 s (18 k-points) to 19 s (144 k-points) on 4 vCPUs (Intel Xeon), summing to 40 s.", "Our DFT code, r²SCAN relaxation (12 atoms, 36 k-points, 5 steps): 27 s on 4 vCPUs (Intel Xeon).", "Our DFT code, r²SCAN single point with band energies, 2 runs (12 atoms, 36 k-points): 17 s (bands at 26 k-points) and 23 s (bands at 54 k-points) on 4 vCPUs (Intel Xeon).", "Our DFT code, r²SCAN+SOC single point with band energies (12 atoms, 18 k-points, bands at 7 k-points): 26 s on 4 vCPUs (Intel Xeon).", "Our DFT code, r²SCAN+SOC single point with band energies (12 atoms, 18 k-points, with a search for the band edges over many further k-points): 8 s on 16 vCPUs (Intel Xeon).", "Together these used 12 vCPU-minutes."]}}